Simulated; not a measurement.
{"formula": "YZr2Ru", "space_group": "Immm", "property": "Bader charges", "method": {"name": "r²SCAN, with Bader's analysis of the density", "program": "our DFT code", "known_error": "In our tests on over 100 crystals, our DFT code's and VASP's mean charges of an element differed by 0.01 e in the median, and by about 0.3 e at most, in perchlorates, where our DFT code's match a calculation with all the electrons."}, "notes": ["A Bader charge is not an oxidation state: in a salt it's usually smaller, and in an alloy it also counts how the atoms share the space.", "Our own script averages the atoms' charges, and gives any maximum of the density on a bond between two like atoms of a non-metal or metalloid to those atoms.", "Electrons between the atoms, as in an electride, count as an atom's unless the density has a maximum there."], "values": {"mean_charges_e": {"Y": 1.41, "Zr": 0.45, "Ru": -2.32}, "mean_basin_volumes_Å3": {"Y": 16.5, "Zr": 21.4, "Ru": 29.3}}, "structure": {"cell": {"a": 3.376, "b": 5.109, "c": 10.265}, "sites": [["Y", "2a", 0, 0, 0], ["Zr", "4j", 0.5, 0, 0.2935], ["Ru", "2c", 0.5, 0.5, 0]], "relaxed_in": "r²SCAN", "starting_structure": "a calculated one from the Alexandria database"}, "ground_state": {"method": "r²SCAN", "program": "our DFT code", "energy_above_hull_meV_per_atom": 75, "magnetic_order": "none"}, "run_times": {"this_property": ["Our DFT code, r²SCAN single point with Bader charges (4 atoms, 2,560 k-points): 32 s on 4 vCPUs (AMD EPYC)."]}}